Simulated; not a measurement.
{"material": "amorphous Tm₀.₆Al₀.₄O₁.₅ on GaN", "family": "amorphous insulators on GaN and silicon carbide", "design": {"channel": "GaN", "host": "Tm", "guest": "Al", "share": 0.4, "nitrogen": 0}, "what": "one periodic stack of amorphous Tm₀.₆Al₀.₄O₁.₅ and GaN(0001), with two interfaces", "formula": "Al18Ga120Tm26H18N120O75", "method": "Quenched from the melt with the learned potential PET-MAD, and partly relaxed in r²SCAN (our DFT code) with the channel's inner planes held. The barriers use this stack's line-up, HSE06 edges for the channel, and dielectric-dependent PBE0 edges for the vibrating glass. The channel is two mirrored halves, whose backs are capped with hydrogen and face each other across a gap.", "check_against_measurements": {"summary": "Barriers for holes were compared with 18 photoemission values from three groups, mostly of simple oxides on GaN. A change of insulator within one group's values was 0.63 eV off, against 1.03 eV for predicting no change, but among the metal oxides alone it was hardly better than predicting no change. Barriers for electrons failed the same check (1.6 eV off, no better than no change), and oxynitrides, the interface's own dipole and the other properties are unchecked.", "properties": {"barrier for holes": {"bar": "missed, with an error in a change of 0.63 eV, where 0.5 was allowed and predicting no change gives 1.03", "least_change_taken_as_resolved": "0.65 eV"}}, "failed": {"barrier for electrons": "an error in a change of 1.63 eV, against a bar of 0.50 and 1.60 for predicting no change"}}, "known_limit": "Against 12 measured cases on GaN and SiC, ten of this method's conduction edges were within about 0.8 eV, as often high as low. MgO's was about 3 eV too low, and that of an oxide of Al and Ti 1.5 eV too high. So a change in the barrier for electrons between insulators was no better than predicting none. Where our DFT code holds a lanthanide's 4f shell in the core, it uses pslibrary's PAW files with an added f projector. That projector was set by agreement with VASP, so a repeat in VASP isn't wholly independent.", "caveats": ["The learned potential treated Tm as Lu. DFT has Tm with its 4f shell in the core, so the edges leave out any 4f levels.", "By our own rule, a cell is partly crystallised if its cations' strongest Bragg peak is over half a perfect crystal's. Glassy ones have 0.15 to 0.4 of it, and some lie between.", "The hybrid's gaps of these glasses can miss those of real films by about 2 eV either way. Silica's is 9.9 eV against a measured 8.9 (Afanas'ev and Stesmans, 2000), and MgO's barriers on GaN are 2.3 eV for holes and 0.1 for electrons, against a measured 1.2 and 2.8 (Supardan and colleagues, 2019)."], "quench_ps": 13.8, "partly_crystallised": false, "strongest_bragg_peak_of_the_cations": 0.276, "barriers_ev": {"electrons": 1.879, "holes": 1.243}, "r2scan_gap_at_one_k_point_ev": 2.007, "largest_force_left_ev_angstrom": 0.219, "structure_from_learned_potential": {"lattice_angstrom": [[9.567, 5.524, 0.0], [-9.567, 5.524, 0.0], [0.0, 0.0, 45.124]], "sites_fractional": [["Ga", 0.0016, 0.5028, 0.6198], ["Ga", 0.1647, 0.8298, 0.6195], ["Ga", 0.0076, 0.0041, 0.6216], ["Ga", 0.1693, 0.3383, 0.6234], ["Ga", 0.3288, 0.6628, 0.6201], ["Ga", 0.3353, 0.1667, 0.6213], ["Ga", 0.507, 0.4989, 0.624], ["Ga", 0.6677, 0.8347, 0.6227], ["Ga", 0.5016, 0.0001, 0.6214], ["Ga", 0.6726, 0.3323, 0.6203], ["Ga", 0.836, 0.675, 0.6223], ["Ga", 0.8362, 0.168, 0.624], ["N", 0.1668, 0.6664, 0.6052], ["N", 0.3342, 0.9999, 0.608], ["N", 0.1713, 0.1708, 0.6077], ["N", 0.3395, 0.4997, 0.6087], ["N", 0.4994, 0.8317, 0.6079], ["N", 0.5025, 0.3316, 0.608], ["N", 0.6659, 0.668, 0.6079], ["N", 0.8378, 0.002, 0.6091], ["N", 0.67, 0.1632, 0.6068], ["N", 0.8345, 0.5063, 0.6077], ["N", 0.0016, 0.8369, 0.6069], ["N", 0.0006, 0.333, 0.6082], ["Ga", 0.1667, 0.6664, 0.563], ["Ga", 0.3338, 0.0003, 0.5642], ["Ga", 0.1672, 0.1673, 0.5644], ["Ga", 0.3345, 0.4994, 0.5649], ["Ga", 0.5002, 0.8332, 0.5645], ["Ga", 0.5002, 0.3336, 0.5645], ["Ga", 0.6661, 0.6667, 0.5647], ["Ga", 0.8337, 0.0005, 0.565], ["Ga", 0.6675, 0.1658, 0.5641], ["Ga", 0.8335, 0.5014, 0.5643], ["Ga", 0.9996, 0.8337, 0.5639], ["Ga", 0.9999, 0.3323, 0.5647], ["N", 0.0, 0.5, 0.5501], ["N", 0.1667, 0.8333, 0.5501], ["N", 0.0, 0.0, 0.5501], ["N", 0.1667, 0.3333, 0.5501], ["N", 0.3333, 0.6667, 0.5501], ["N", 0.3333, 0.1667, 0.5501], ["N", 0.5, 0.5, 0.5501], ["N", 0.6667, 0.8333, 0.5501], ["N", 0.5, 0.0, 0.5501], ["N", 0.6667, 0.3333, 0.5501], ["N", 0.8333, 0.6667, 0.5501], ["N", 0.8333, 0.1667, 0.5501], ["Ga", 0.0, 0.5, 0.5067], ["Ga", 0.1667, 0.8333, 0.5067], ["Ga", 0.0, 0.0, 0.5067], ["Ga", 0.1667, 0.3333, 0.5067], ["Ga", 0.3333, 0.6667, 0.5067], ["Ga", 0.3333, 0.1667, 0.5067], ["Ga", 0.5, 0.5, 0.5067], ["Ga", 0.6667, 0.8333, 0.5067], ["Ga", 0.5, 0.0, 0.5067], ["Ga", 0.6667, 0.3333, 0.5067], ["Ga", 0.8333, 0.6667, 0.5067], ["Ga", 0.8333, 0.1667, 0.5067], ["N", 0.1667, 0.6667, 0.4925], ["N", 0.3333, 1.0, 0.4925], ["N", 0.1667, 0.1667, 0.4925], ["N", 0.3333, 0.5, 0.4925], ["N", 0.5, 0.8333, 0.4925], ["N", 0.5, 0.3333, 0.4925], ["N", 0.6667, 0.6667, 0.4925], ["N", 0.8333, 1.0, 0.4925], ["N", 0.6667, 0.1667, 0.4925], ["N", 0.8333, 0.5, 0.4925], ["N", 0.0, 0.8333, 0.4925], ["N", 1.0, 0.3333, 0.4925], ["Ga", 0.1667, 0.6667, 0.4491], ["Ga", 0.3333, 1.0, 0.4491], ["Ga", 0.1667, 0.1667, 0.4491], ["Ga", 0.3333, 0.5, 0.4491], ["Ga", 0.5, 0.8333, 0.4491], ["Ga", 0.5, 0.3333, 0.4491], ["Ga", 0.6667, 0.6667, 0.4491], ["Ga", 0.8333, 1.0, 0.4491], ["Ga", 0.6667, 0.1667, 0.4491], ["Ga", 0.8333, 0.5, 0.4491], ["Ga", 0.0, 0.8333, 0.4491], ["Ga", 1.0, 0.3333, 0.4491], ["N", 0.0, 0.5, 0.4349], ["N", 0.1667, 0.8333, 0.4349], ["N", 0.0, 0.0, 0.4349], ["N", 0.1667, 0.3333, 0.4349], ["N", 0.3333, 0.6667, 0.4349], ["N", 0.3333, 0.1667, 0.4349], ["N", 0.5, 0.5, 0.4349], ["N", 0.6667, 0.8333, 0.4349], ["N", 0.5, 0.0, 0.4349], ["N", 0.6667, 0.3333, 0.4349], ["N", 0.8333, 0.6667, 0.4349], ["N", 0.8333, 0.1667, 0.4349], ["Ga", 0.0, 0.5, 0.3916], ["Ga", 0.1667, 0.8333, 0.3916], ["Ga", 0.0, 0.0, 0.3916], ["Ga", 0.1667, 0.3333, 0.3916], ["Ga", 0.3333, 0.6667, 0.3916], ["Ga", 0.3333, 0.1667, 0.3916], ["Ga", 0.5, 0.5, 0.3916], ["Ga", 0.6667, 0.8333, 0.3916], ["Ga", 0.5, 0.0, 0.3916], ["Ga", 0.6667, 0.3333, 0.3916], ["Ga", 0.8333, 0.6667, 0.3916], ["Ga", 0.8333, 0.1667, 0.3916], ["N", 0.1667, 0.6667, 0.3774], ["N", 0.3333, 1.0, 0.3774], ["N", 0.1667, 0.1667, 0.3774], ["N", 0.3333, 0.5, 0.3774], ["N", 0.5, 0.8333, 0.3774], ["N", 0.5, 0.3333, 0.3774], ["N", 0.6667, 0.6667, 0.3774], ["N", 0.8333, 1.0, 0.3774], ["N", 0.6667, 0.1667, 0.3774], ["N", 0.8333, 0.5, 0.3774], ["N", 0.0, 0.8333, 0.3774], ["N", 1.0, 0.3333, 0.3774], ["H", 0.3333, 1.0, 0.3548], ["H", 0.1667, 0.1667, 0.3548], ["H", 0.3333, 0.5, 0.3548], ["H", 0.5, 0.8333, 0.3548], ["H", 0.6667, 0.6667, 0.3548], ["H", 0.6667, 0.1667, 0.3548], ["H", 0.8333, 0.5, 0.3548], ["H", 0.0, 0.8333, 0.3548], ["H", 1.0, 0.3333, 0.3548], ["Ga", 0.988, 0.4971, 0.9983], ["Ga", 0.1632, 0.8353, 0.0073], ["Ga", 0.9957, 0.0062, 0.9994], ["Ga", 0.1609, 0.3363, 1.0], ["Ga", 0.3267, 0.6681, 0.9981], ["Ga", 0.3302, 0.1771, 0.9992], ["Ga", 0.4977, 0.5055, 0.9994], ["Ga", 0.6628, 0.8419, 0.0011], ["Ga", 0.4922, 0.9995, 0.0007], ["Ga", 0.6585, 0.3283, 0.003], ["Ga", 0.8281, 0.6698, 0.0003], ["Ga", 0.8297, 0.1669, 0.0017], ["N", 0.1569, 0.6646, 0.0137], ["N", 0.3282, 0.0065, 0.0139], ["N", 0.1627, 0.1697, 0.0143], ["N", 0.3301, 0.5028, 0.0131], ["N", 0.4914, 0.8326, 0.0146], ["N", 0.4961, 0.3391, 0.0151], ["N", 0.6631, 0.6726, 0.0136], ["N", 0.8312, 0.0021, 0.0155], ["N", 0.661, 0.1623, 0.0154], ["N", 0.8251, 0.5014, 0.0145], ["N", 0.9966, 0.838, 0.0138], ["N", 0.9955, 0.3377, 0.0145], ["Ga", 0.1657, 0.6642, 0.0578], ["Ga", 0.3348, 0.0029, 0.0582], ["Ga", 0.1664, 0.1673, 0.0573], ["Ga", 0.3333, 0.5003, 0.0569], ["Ga", 0.4987, 0.8327, 0.0575], ["Ga", 0.4993, 0.3345, 0.0579], ["Ga", 0.6657, 0.667, 0.0573], ["Ga", 0.8333, 0.0002, 0.0581], ["Ga", 0.6664, 0.1658, 0.0583], ["Ga", 0.833, 0.5003, 0.0576], ["Ga", 0.9979, 0.8342, 0.0582], ["Ga", 0.9999, 0.3341, 0.0575], ["N", 0.0, 0.5, 0.0717], ["N", 0.1667, 0.8333, 0.0717], ["N", 0.0, 0.0, 0.0717], ["N", 0.1667, 0.3333, 0.0717], ["N", 0.3333, 0.6667, 0.0717], ["N", 0.3333, 0.1667, 0.0717], ["N", 0.5, 0.5, 0.0717], ["N", 0.6667, 0.8333, 0.0717], ["N", 0.5, 0.0, 0.0717], ["N", 0.6667, 0.3333, 0.0717], ["N", 0.8333, 0.6667, 0.0717], ["N", 0.8333, 0.1667, 0.0717], ["Ga", 0.0, 0.5, 0.1151], ["Ga", 0.1667, 0.8333, 0.1151], ["Ga", 0.0, 0.0, 0.1151], ["Ga", 0.1667, 0.3333, 0.1151], ["Ga", 0.3333, 0.6667, 0.1151], ["Ga", 0.3333, 0.1667, 0.1151], ["Ga", 0.5, 0.5, 0.1151], ["Ga", 0.6667, 0.8333, 0.1151], ["Ga", 0.5, 0.0, 0.1151], ["Ga", 0.6667, 0.3333, 0.1151], ["Ga", 0.8333, 0.6667, 0.1151], ["Ga", 0.8333, 0.1667, 0.1151], ["N", 0.1667, 0.6667, 0.1293], ["N", 0.3333, 1.0, 0.1293], ["N", 0.1667, 0.1667, 0.1293], ["N", 0.3333, 0.5, 0.1293], ["N", 0.5, 0.8333, 0.1293], ["N", 0.5, 0.3333, 0.1293], ["N", 0.6667, 0.6667, 0.1293], ["N", 0.8333, 1.0, 0.1293], ["N", 0.6667, 0.1667, 0.1293], ["N", 0.8333, 0.5, 0.1293], ["N", 0.0, 0.8333, 0.1293], ["N", 1.0, 0.3333, 0.1293], ["Ga", 0.1667, 0.6667, 0.1727], ["Ga", 0.3333, 1.0, 0.1727], ["Ga", 0.1667, 0.1667, 0.1727], ["Ga", 0.3333, 0.5, 0.1727], ["Ga", 0.5, 0.8333, 0.1727], ["Ga", 0.5, 0.3333, 0.1727], ["Ga", 0.6667, 0.6667, 0.1727], ["Ga", 0.8333, 1.0, 0.1727], ["Ga", 0.6667, 0.1667, 0.1727], ["Ga", 0.8333, 0.5, 0.1727], ["Ga", 0.0, 0.8333, 0.1727], ["Ga", 1.0, 0.3333, 0.1727], ["N", 0.0, 0.5, 0.1869], ["N", 0.1667, 0.8333, 0.1869], ["N", 0.0, 0.0, 0.1869], ["N", 0.1667, 0.3333, 0.1869], ["N", 0.3333, 0.6667, 0.1869], ["N", 0.3333, 0.1667, 0.1869], ["N", 0.5, 0.5, 0.1869], ["N", 0.6667, 0.8333, 0.1869], ["N", 0.5, 0.0, 0.1869], ["N", 0.6667, 0.3333, 0.1869], ["N", 0.8333, 0.6667, 0.1869], ["N", 0.8333, 0.1667, 0.1869], ["Ga", 0.0, 0.5, 0.2302], ["Ga", 0.1667, 0.8333, 0.2302], ["Ga", 0.0, 0.0, 0.2302], ["Ga", 0.1667, 0.3333, 0.2302], ["Ga", 0.3333, 0.6667, 0.2302], ["Ga", 0.3333, 0.1667, 0.2302], ["Ga", 0.5, 0.5, 0.2302], ["Ga", 0.6667, 0.8333, 0.2302], ["Ga", 0.5, 0.0, 0.2302], ["Ga", 0.6667, 0.3333, 0.2302], ["Ga", 0.8333, 0.6667, 0.2302], ["Ga", 0.8333, 0.1667, 0.2302], ["N", 0.1667, 0.6667, 0.2444], ["N", 0.3333, 1.0, 0.2444], ["N", 0.1667, 0.1667, 0.2444], ["N", 0.3333, 0.5, 0.2444], ["N", 0.5, 0.8333, 0.2444], ["N", 0.5, 0.3333, 0.2444], ["N", 0.6667, 0.6667, 0.2444], ["N", 0.8333, 1.0, 0.2444], ["N", 0.6667, 0.1667, 0.2444], ["N", 0.8333, 0.5, 0.2444], ["N", 0.0, 0.8333, 0.2444], ["N", 1.0, 0.3333, 0.2444], ["H", 0.3333, 1.0, 0.267], ["H", 0.1667, 0.1667, 0.267], ["H", 0.3333, 0.5, 0.267], ["H", 0.5, 0.8333, 0.267], ["H", 0.6667, 0.6667, 0.267], ["H", 0.6667, 0.1667, 0.267], ["H", 0.8333, 0.5, 0.267], ["H", 0.0, 0.8333, 0.267], ["H", 1.0, 0.3333, 0.267], ["O", 0.9532, 0.3248, 0.7299], ["Tm", 0.6025, 0.2557, 0.8097], ["O", 0.5051, 0.9966, 0.6627], ["Al", 0.6938, 0.5972, 0.685], ["O", 0.3956, 0.0437, 0.8208], ["O", 0.3505, 0.2124, 0.9589], ["Tm", 0.5294, 0.2876, 0.6892], ["Al", 0.9878, 0.1889, 0.9407], ["O", 0.178, 0.155, 0.7154], ["Tm", 0.5098, 0.9479, 0.8015], ["Tm", 0.9445, 0.4288, 0.7685], ["O", 0.3762, 0.0214, 0.8811], ["Al", 0.8818, 0.5112, 0.8413], ["Al", 0.3746, 0.1296, 0.8526], ["O", 0.2931, 0.6589, 0.9594], ["O", 0.1373, 0.1173, 0.7778], ["O", 0.7047, 0.1301, 0.8266], ["Al", 0.0367, 0.9829, 0.925], ["Tm", 0.1395, 0.9145, 0.8208], ["Tm", 0.1278, 0.2318, 0.8225], ["O", 0.3248, 0.163, 0.6647], ["O", 0.4395, 0.6649, 0.7244], ["O", 0.6989, 0.7078, 0.7146], ["Al", 0.1248, 0.7996, 0.8936], ["O", 0.2159, 0.1176, 0.8418], ["Tm", 0.3461, 0.2188, 0.7521], ["O", 0.2517, 0.5014, 0.9061], ["O", 0.0494, 0.8424, 0.8636], ["O", 0.317, 0.4474, 0.8198], ["Tm", 0.3874, 0.0737, 0.9269], ["O", 0.8286, 0.1665, 0.6664], ["Tm", 0.8387, 0.1619, 0.8661], ["O", 0.4991, 0.789, 0.9155], ["Al", 0.8198, 0.0884, 0.8053], ["O", 0.053, 0.5989, 0.7146], ["O", 0.6583, 0.2084, 0.7102], ["O", 0.7012, 0.9397, 0.8712], ["O", 0.3984, 0.0916, 0.7236], ["O", 0.6199, 0.9725, 0.7138], ["O", 0.0164, 0.5168, 0.6601], ["O", 0.3105, 0.4031, 0.7583], ["O", 0.2876, 0.8104, 0.7042], ["O", 0.9304, 0.4769, 0.9591], ["O", 0.1389, 0.322, 0.9597], ["Tm", 0.0569, 0.4805, 0.8869], ["Tm", 0.8217, 0.823, 0.8632], ["Al", 0.5423, 0.0647, 0.7364], ["O", 0.7776, 0.5114, 0.7016], ["Tm", 0.4854, 0.8924, 0.8745], ["O", 0.8335, 0.1667, 0.9609], ["Tm", 0.2815, 0.3418, 0.9249], ["O", 0.1737, 0.3284, 0.6636], ["Al", 0.5764, 0.9381, 0.9396], ["O", 0.7789, 0.596, 0.8422], ["O", 0.5216, 0.2929, 0.8501], ["O", 0.4527, 0.8824, 0.7576], ["O", 0.4599, 0.9716, 0.9604], ["O", 0.9569, 0.2376, 0.7869], ["O", 0.7171, 0.4611, 0.9247], ["O", 0.8904, 0.612, 0.7585], ["Al", 0.4212, 0.4608, 0.7905], ["Tm", 0.2203, 0.9588, 0.6932], ["O", 0.0976, 0.1571, 0.913], ["O", 0.6963, 0.9346, 0.7887], ["Tm", 0.2232, 0.5765, 0.8245], ["O", 0.6652, 0.8491, 0.6637], ["O", 0.2552, 0.7453, 0.896], ["O", 0.5161, 0.5062, 0.9572], ["O", 0.9177, 0.0661, 0.8345], ["Al", 0.6621, 0.0939, 0.6823], ["O", 0.8193, 0.3867, 0.8713], ["Tm", 0.8743, 0.3763, 0.6907], ["O", 0.6607, 0.8664, 0.9606], ["Tm", 0.6437, 0.4542, 0.879], ["O", 0.647, 0.644, 0.8875], ["O", 0.0625, 0.6007, 0.8457], ["O", 0.1455, 0.8055, 0.6597], ["Tm", 0.6393, 0.835, 0.7468], ["O", 0.1613, 0.9276, 0.9234], ["O", 0.178, 0.8716, 0.7735], ["Al", 0.5456, 0.3695, 0.9446], ["O", 0.9193, 0.8176, 0.8019], ["O", 0.9349, 0.2688, 0.9098], ["O", 0.4961, 0.3526, 0.7891], ["O", 0.6862, 0.3062, 0.6596], ["O", 0.0107, 0.8304, 0.715], ["Tm", 0.7689, 0.2804, 0.9322], ["O", 0.3981, 0.7801, 0.8332], ["Al", 0.8864, 0.586, 0.9385], ["Tm", 0.0108, 0.9064, 0.7598], ["O", 0.5469, 0.4835, 0.6642], ["O", 0.6134, 0.2759, 0.9637], ["O", 0.8813, 0.9854, 0.7362], ["O", 0.9861, 0.0273, 0.9592], ["O", 0.9925, 0.6355, 0.9079], ["Tm", 0.0387, 0.2032, 0.7442], ["O", 0.2967, 0.6546, 0.6604], ["O", 0.0629, 0.3538, 0.8506], ["O", 0.4896, 0.3954, 0.723], ["O", 0.8285, 0.7185, 0.662], ["O", 0.877, 0.8677, 0.9087], ["Tm", 0.7589, 0.6077, 0.7926], ["O", 0.8145, 0.4361, 0.8056], ["O", 0.4561, 0.3047, 0.9102], ["O", 0.6118, 0.0781, 0.9141], ["O", 0.5963, 0.1469, 0.7712], ["O", 0.1495, 0.5715, 0.7812], ["O", 0.0412, 0.024, 0.6636], ["Al", 0.1559, 0.6663, 0.6783], ["Tm", 0.8539, 0.896, 0.6894], ["Al", 0.1801, 0.1887, 0.6767], ["O", 0.5653, 0.6125, 0.7728], ["Al", 0.3191, 0.6681, 0.922], ["O", 0.8396, 0.6905, 0.9594], ["Tm", 0.2365, 0.743, 0.7494], ["Al", 0.4619, 0.5282, 0.7361], ["Tm", 0.4674, 0.791, 0.6859], ["Tm", 0.6847, 0.7232, 0.9304], ["Al", 0.923, 0.6453, 0.7204]]}, "structure_after_r2scan": {"lattice_angstrom": [[9.567, 5.524, 0.0], [-9.567, 5.524, 0.0], [0.0, 0.0, 45.124]], "sites_fractional": [["Ga", 0.0034, 0.5004, 0.6202], ["Ga", 0.1664, 0.826, 0.62], ["Ga", 0.0073, 0.0019, 0.6211], ["Ga", 0.1719, 0.3353, 0.6233], ["Ga", 0.3314, 0.6603, 0.6198], ["Ga", 0.3371, 0.1623, 0.6202], ["Ga", 0.5075, 0.4942, 0.6235], ["Ga", 0.6712, 0.8366, 0.6226], ["Ga", 0.5033, 0.9977, 0.6221], ["Ga", 0.6755, 0.3325, 0.6199], ["Ga", 0.8353, 0.6699, 0.6224], ["Ga", 0.8386, 0.1673, 0.623], ["N", 0.1688, 0.6635, 0.6052], ["N", 0.3355, 0.9953, 0.6076], ["N", 0.1725, 0.1675, 0.6073], ["N", 0.3409, 0.4968, 0.6082], ["N", 0.5016, 0.8304, 0.608], ["N", 0.5039, 0.3282, 0.6073], ["N", 0.667, 0.6674, 0.6082], ["N", 0.8394, 0.0011, 0.6082], ["N", 0.6707, 0.1617, 0.6069], ["N", 0.8381, 0.5056, 0.6072], ["N", 0.0023, 0.8335, 0.6074], ["N", 0.0039, 0.3319, 0.6079], ["Ga", 0.1668, 0.6662, 0.5632], ["Ga", 0.3341, 0.9995, 0.5643], ["Ga", 0.1673, 0.1672, 0.5643], ["Ga", 0.3345, 0.4989, 0.5649], ["Ga", 0.5005, 0.8331, 0.5647], ["Ga", 0.5004, 0.3331, 0.5643], ["Ga", 0.6662, 0.6667, 0.565], ["Ga", 0.834, 0.0004, 0.5648], ["Ga", 0.6673, 0.1656, 0.5643], ["Ga", 0.8343, 0.5016, 0.5642], ["Ga", 0.9997, 0.8332, 0.5643], ["Ga", 0.0004, 0.3326, 0.5647], ["N", 0.0, 0.5, 0.5501], ["N", 0.1667, 0.8333, 0.5501], ["N", 0.0, 0.0, 0.5501], ["N", 0.1667, 0.3333, 0.5501], ["N", 0.3333, 0.6667, 0.5501], ["N", 0.3333, 0.1667, 0.5501], ["N", 0.5, 0.5, 0.5501], ["N", 0.6667, 0.8333, 0.5501], ["N", 0.5, 0.0, 0.5501], ["N", 0.6667, 0.3333, 0.5501], ["N", 0.8333, 0.6667, 0.5501], ["N", 0.8333, 0.1667, 0.5501], ["Ga", 0.0, 0.5, 0.5067], ["Ga", 0.1667, 0.8333, 0.5067], ["Ga", 0.0, 0.0, 0.5067], ["Ga", 0.1667, 0.3333, 0.5067], ["Ga", 0.3333, 0.6667, 0.5067], ["Ga", 0.3333, 0.1667, 0.5067], ["Ga", 0.5, 0.5, 0.5067], ["Ga", 0.6667, 0.8333, 0.5067], ["Ga", 0.5, 0.0, 0.5067], ["Ga", 0.6667, 0.3333, 0.5067], ["Ga", 0.8333, 0.6667, 0.5067], ["Ga", 0.8333, 0.1667, 0.5067], ["N", 0.1667, 0.6667, 0.4925], ["N", 0.3333, 1.0, 0.4925], ["N", 0.1667, 0.1667, 0.4925], ["N", 0.3333, 0.5, 0.4925], ["N", 0.5, 0.8333, 0.4925], ["N", 0.5, 0.3333, 0.4925], ["N", 0.6667, 0.6667, 0.4925], ["N", 0.8333, 1.0, 0.4925], ["N", 0.6667, 0.1667, 0.4925], ["N", 0.8333, 0.5, 0.4925], ["N", 0.0, 0.8333, 0.4925], ["N", 1.0, 0.3333, 0.4925], ["Ga", 0.1667, 0.6667, 0.4491], ["Ga", 0.3333, 1.0, 0.4491], ["Ga", 0.1667, 0.1667, 0.4491], ["Ga", 0.3333, 0.5, 0.4491], ["Ga", 0.5, 0.8333, 0.4491], ["Ga", 0.5, 0.3333, 0.4491], ["Ga", 0.6667, 0.6667, 0.4491], ["Ga", 0.8333, 1.0, 0.4491], ["Ga", 0.6667, 0.1667, 0.4491], ["Ga", 0.8333, 0.5, 0.4491], ["Ga", 0.0, 0.8333, 0.4491], ["Ga", 1.0, 0.3333, 0.4491], ["N", 0.0, 0.5, 0.4349], ["N", 0.1667, 0.8333, 0.4349], ["N", 0.0, 0.0, 0.4349], ["N", 0.1667, 0.3333, 0.4349], ["N", 0.3333, 0.6667, 0.4349], ["N", 0.3333, 0.1667, 0.4349], ["N", 0.5, 0.5, 0.4349], ["N", 0.6667, 0.8333, 0.4349], ["N", 0.5, 0.0, 0.4349], ["N", 0.6667, 0.3333, 0.4349], ["N", 0.8333, 0.6667, 0.4349], ["N", 0.8333, 0.1667, 0.4349], ["Ga", 0.0, 0.5, 0.3916], ["Ga", 0.1667, 0.8333, 0.3916], ["Ga", 0.0, 0.0, 0.3916], ["Ga", 0.1667, 0.3333, 0.3916], ["Ga", 0.3333, 0.6667, 0.3916], ["Ga", 0.3333, 0.1667, 0.3916], ["Ga", 0.5, 0.5, 0.3916], ["Ga", 0.6667, 0.8333, 0.3916], ["Ga", 0.5, 0.0, 0.3916], ["Ga", 0.6667, 0.3333, 0.3916], ["Ga", 0.8333, 0.6667, 0.3916], ["Ga", 0.8333, 0.1667, 0.3916], ["N", 0.1667, 0.6667, 0.3774], ["N", 0.3333, 1.0, 0.3774], ["N", 0.1667, 0.1667, 0.3774], ["N", 0.3333, 0.5, 0.3774], ["N", 0.5, 0.8333, 0.3774], ["N", 0.5, 0.3333, 0.3774], ["N", 0.6667, 0.6667, 0.3774], ["N", 0.8333, 1.0, 0.3774], ["N", 0.6667, 0.1667, 0.3774], ["N", 0.8333, 0.5, 0.3774], ["N", 0.0, 0.8333, 0.3774], ["N", 1.0, 0.3333, 0.3774], ["H", 0.3333, 1.0, 0.3548], ["H", 0.1667, 0.1667, 0.3548], ["H", 0.3333, 0.5, 0.3548], ["H", 0.5, 0.8333, 0.3548], ["H", 0.6667, 0.6667, 0.3548], ["H", 0.6667, 0.1667, 0.3548], ["H", 0.8333, 0.5, 0.3548], ["H", 0.0, 0.8333, 0.3548], ["H", 1.0, 0.3333, 0.3548], ["Ga", 0.9896, 0.496, 0.9985], ["Ga", 0.1647, 0.8349, 0.0065], ["Ga", 0.9972, 0.0053, 0.9996], ["Ga", 0.1629, 0.3356, 0.9999], ["Ga", 0.329, 0.6668, 0.9984], ["Ga", 0.3313, 0.176, 0.9992], ["Ga", 0.4999, 0.5043, 0.9989], ["Ga", 0.6648, 0.8411, 0.0009], ["Ga", 0.4941, 0.9975, 0.0006], ["Ga", 0.6603, 0.3266, 0.0026], ["Ga", 0.83, 0.6692, 0.9999], ["Ga", 0.832, 0.166, 0.0011], ["N", 0.1588, 0.6642, 0.0136], ["N", 0.3303, 0.0056, 0.0139], ["N", 0.1641, 0.169, 0.0145], ["N", 0.3324, 0.5014, 0.0132], ["N", 0.4935, 0.8314, 0.0148], ["N", 0.4982, 0.3382, 0.015], ["N", 0.665, 0.6719, 0.0134], ["N", 0.8327, 0.0016, 0.0156], ["N", 0.6632, 0.1612, 0.0152], ["N", 0.8262, 0.5005, 0.0145], ["N", 0.9979, 0.837, 0.0138], ["N", 0.9972, 0.3367, 0.0145], ["Ga", 0.1657, 0.6643, 0.0577], ["Ga", 0.3347, 0.0027, 0.058], ["Ga", 0.1665, 0.1672, 0.0573], ["Ga", 0.3335, 0.4999, 0.0568], ["Ga", 0.4991, 0.8326, 0.0575], ["Ga", 0.4996, 0.3345, 0.0577], ["Ga", 0.6658, 0.667, 0.0571], ["Ga", 0.8333, 0.0003, 0.058], ["Ga", 0.6668, 0.1657, 0.058], ["Ga", 0.8328, 0.5002, 0.0574], ["Ga", 0.9982, 0.8341, 0.058], ["Ga", 1.0, 0.3339, 0.0574], ["N", 0.0, 0.5, 0.0717], ["N", 0.1667, 0.8333, 0.0717], ["N", 0.0, 0.0, 0.0717], ["N", 0.1667, 0.3333, 0.0717], ["N", 0.3333, 0.6667, 0.0717], ["N", 0.3333, 0.1667, 0.0717], ["N", 0.5, 0.5, 0.0717], ["N", 0.6667, 0.8333, 0.0717], ["N", 0.5, 0.0, 0.0717], ["N", 0.6667, 0.3333, 0.0717], ["N", 0.8333, 0.6667, 0.0717], ["N", 0.8333, 0.1667, 0.0717], ["Ga", 0.0, 0.5, 0.1151], ["Ga", 0.1667, 0.8333, 0.1151], ["Ga", 0.0, 0.0, 0.1151], ["Ga", 0.1667, 0.3333, 0.1151], ["Ga", 0.3333, 0.6667, 0.1151], ["Ga", 0.3333, 0.1667, 0.1151], ["Ga", 0.5, 0.5, 0.1151], ["Ga", 0.6667, 0.8333, 0.1151], ["Ga", 0.5, 0.0, 0.1151], ["Ga", 0.6667, 0.3333, 0.1151], ["Ga", 0.8333, 0.6667, 0.1151], ["Ga", 0.8333, 0.1667, 0.1151], ["N", 0.1667, 0.6667, 0.1293], ["N", 0.3333, 1.0, 0.1293], ["N", 0.1667, 0.1667, 0.1293], ["N", 0.3333, 0.5, 0.1293], ["N", 0.5, 0.8333, 0.1293], ["N", 0.5, 0.3333, 0.1293], ["N", 0.6667, 0.6667, 0.1293], ["N", 0.8333, 1.0, 0.1293], ["N", 0.6667, 0.1667, 0.1293], ["N", 0.8333, 0.5, 0.1293], ["N", 0.0, 0.8333, 0.1293], ["N", 1.0, 0.3333, 0.1293], ["Ga", 0.1667, 0.6667, 0.1727], ["Ga", 0.3333, 1.0, 0.1727], ["Ga", 0.1667, 0.1667, 0.1727], ["Ga", 0.3333, 0.5, 0.1727], ["Ga", 0.5, 0.8333, 0.1727], ["Ga", 0.5, 0.3333, 0.1727], ["Ga", 0.6667, 0.6667, 0.1727], ["Ga", 0.8333, 1.0, 0.1727], ["Ga", 0.6667, 0.1667, 0.1727], ["Ga", 0.8333, 0.5, 0.1727], ["Ga", 0.0, 0.8333, 0.1727], ["Ga", 1.0, 0.3333, 0.1727], ["N", 0.0, 0.5, 0.1869], ["N", 0.1667, 0.8333, 0.1869], ["N", 0.0, 0.0, 0.1869], ["N", 0.1667, 0.3333, 0.1869], ["N", 0.3333, 0.6667, 0.1869], ["N", 0.3333, 0.1667, 0.1869], ["N", 0.5, 0.5, 0.1869], ["N", 0.6667, 0.8333, 0.1869], ["N", 0.5, 0.0, 0.1869], ["N", 0.6667, 0.3333, 0.1869], ["N", 0.8333, 0.6667, 0.1869], ["N", 0.8333, 0.1667, 0.1869], ["Ga", 0.0, 0.5, 0.2302], ["Ga", 0.1667, 0.8333, 0.2302], ["Ga", 0.0, 0.0, 0.2302], ["Ga", 0.1667, 0.3333, 0.2302], ["Ga", 0.3333, 0.6667, 0.2302], ["Ga", 0.3333, 0.1667, 0.2302], ["Ga", 0.5, 0.5, 0.2302], ["Ga", 0.6667, 0.8333, 0.2302], ["Ga", 0.5, 0.0, 0.2302], ["Ga", 0.6667, 0.3333, 0.2302], ["Ga", 0.8333, 0.6667, 0.2302], ["Ga", 0.8333, 0.1667, 0.2302], ["N", 0.1667, 0.6667, 0.2444], ["N", 0.3333, 1.0, 0.2444], ["N", 0.1667, 0.1667, 0.2444], ["N", 0.3333, 0.5, 0.2444], ["N", 0.5, 0.8333, 0.2444], ["N", 0.5, 0.3333, 0.2444], ["N", 0.6667, 0.6667, 0.2444], ["N", 0.8333, 1.0, 0.2444], ["N", 0.6667, 0.1667, 0.2444], ["N", 0.8333, 0.5, 0.2444], ["N", 0.0, 0.8333, 0.2444], ["N", 1.0, 0.3333, 0.2444], ["H", 0.3333, 1.0, 0.267], ["H", 0.1667, 0.1667, 0.267], ["H", 0.3333, 0.5, 0.267], ["H", 0.5, 0.8333, 0.267], ["H", 0.6667, 0.6667, 0.267], ["H", 0.6667, 0.1667, 0.267], ["H", 0.8333, 0.5, 0.267], ["H", 0.0, 0.8333, 0.267], ["H", 1.0, 0.3333, 0.267], ["O", 0.9587, 0.2986, 0.7303], ["Tm", 0.6223, 0.2437, 0.8104], ["O", 0.5108, 0.9964, 0.6634], ["Al", 0.6863, 0.5685, 0.6855], ["O", 0.4551, 0.0326, 0.8278], ["O", 0.3532, 0.2105, 0.9591], ["Tm", 0.5332, 0.259, 0.6875], ["Al", 0.9947, 0.1874, 0.9408], ["O", 0.1935, 0.1397, 0.7134], ["Tm", 0.54, 0.9303, 0.8036], ["Tm", 0.947, 0.3744, 0.7719], ["O", 0.3627, 0.0021, 0.8834], ["Al", 0.8958, 0.5073, 0.8406], ["Al", 0.3864, 0.109, 0.8523], ["O", 0.3003, 0.6541, 0.9597], ["O", 0.1597, 0.1078, 0.7747], ["O", 0.7505, 0.1408, 0.8231], ["Al", 0.0399, 0.9787, 0.9258], ["Tm", 0.1377, 0.8431, 0.8246], ["Tm", 0.1516, 0.2008, 0.8193], ["O", 0.3259, 0.1445, 0.663], ["O", 0.4223, 0.6457, 0.7287], ["O", 0.6576, 0.6764, 0.7116], ["Al", 0.1356, 0.7993, 0.8972], ["O", 0.2296, 0.0729, 0.8353], ["Tm", 0.3655, 0.212, 0.7509], ["O", 0.2656, 0.4997, 0.9063], ["O", 0.0508, 0.8339, 0.8682], ["O", 0.3256, 0.4202, 0.8177], ["Tm", 0.3949, 0.0736, 0.9281], ["O", 0.8361, 0.1677, 0.6645], ["Tm", 0.857, 0.161, 0.8653], ["O", 0.5088, 0.7884, 0.9154], ["Al", 0.8467, 0.0671, 0.8069], ["O", 0.0621, 0.5853, 0.7154], ["O", 0.6699, 0.1869, 0.7077], ["O", 0.6988, 0.9413, 0.8677], ["O", 0.4146, 0.0774, 0.7241], ["O", 0.6277, 0.9512, 0.7147], ["O", 0.022, 0.5086, 0.6603], ["O", 0.3333, 0.392, 0.7561], ["O", 0.2987, 0.7935, 0.7047], ["O", 0.9326, 0.4737, 0.9595], ["O", 0.1448, 0.3205, 0.9597], ["Tm", 0.0716, 0.4824, 0.8875], ["Tm", 0.8424, 0.8191, 0.8618], ["Al", 0.5612, 0.054, 0.7367], ["O", 0.7887, 0.5058, 0.7031], ["Tm", 0.4831, 0.884, 0.8733], ["O", 0.8398, 0.1664, 0.9605], ["Tm", 0.2902, 0.3373, 0.9256], ["O", 0.1848, 0.3198, 0.6631], ["Al", 0.582, 0.9378, 0.9396], ["O", 0.789, 0.5865, 0.8427], ["O", 0.5247, 0.2801, 0.8502], ["O", 0.4746, 0.8742, 0.7599], ["O", 0.4629, 0.9665, 0.9606], ["O", 0.9825, 0.2071, 0.7867], ["O", 0.7245, 0.4599, 0.9242], ["O", 0.8909, 0.6443, 0.7571], ["Al", 0.4371, 0.4495, 0.7886], ["Tm", 0.2359, 0.9473, 0.694], ["O", 0.1043, 0.1531, 0.9133], ["O", 0.7218, 0.9118, 0.7914], ["Tm", 0.2291, 0.5481, 0.8243], ["O", 0.6798, 0.8714, 0.6638], ["O", 0.2592, 0.7348, 0.8967], ["O", 0.5218, 0.5043, 0.9568], ["O", 0.9426, 0.0556, 0.8375], ["Al", 0.6743, 0.0597, 0.6816], ["O", 0.8343, 0.3847, 0.8707], ["Tm", 0.878, 0.3622, 0.6913], ["O", 0.6664, 0.8669, 0.9606], ["Tm", 0.6509, 0.4482, 0.8781], ["O", 0.6598, 0.6426, 0.8864], ["O", 0.0785, 0.6137, 0.8425], ["O", 0.1556, 0.7969, 0.66], ["Tm", 0.6502, 0.82, 0.7488], ["O", 0.1646, 0.9222, 0.9271], ["O", 0.1886, 0.8354, 0.776], ["Al", 0.5551, 0.3704, 0.9442], ["O", 0.9413, 0.8049, 0.8067], ["O", 0.9474, 0.2715, 0.91], ["O", 0.5229, 0.3494, 0.7881], ["O", 0.7025, 0.3267, 0.659], ["O", 0.0233, 0.8222, 0.7134], ["Tm", 0.7763, 0.2794, 0.9312], ["O", 0.4033, 0.7562, 0.8332], ["Al", 0.8914, 0.5839, 0.9388], ["Tm", 0.0284, 0.8786, 0.7621], ["O", 0.542, 0.4691, 0.6627], ["O", 0.6177, 0.2732, 0.9633], ["O", 0.8861, 0.9558, 0.7367], ["O", 0.9897, 0.0258, 0.9596], ["O", 0.002, 0.6311, 0.9092], ["Tm", 0.0495, 0.1746, 0.7419], ["O", 0.3048, 0.6455, 0.6602], ["O", 0.0793, 0.359, 0.8501], ["O", 0.5058, 0.3856, 0.7197], ["O", 0.8193, 0.7002, 0.6626], ["O", 0.8803, 0.8731, 0.9084], ["Tm", 0.7633, 0.5949, 0.7933], ["O", 0.8313, 0.4348, 0.8045], ["O", 0.4644, 0.2999, 0.9104], ["O", 0.6139, 0.0777, 0.9146], ["O", 0.6259, 0.1433, 0.7707], ["O", 0.1506, 0.535, 0.7812], ["O", 0.0351, 0.0175, 0.6629], ["Al", 0.1631, 0.655, 0.6787], ["Tm", 0.8614, 0.8765, 0.6899], ["Al", 0.1865, 0.176, 0.6754], ["O", 0.5788, 0.6062, 0.7722], ["Al", 0.3304, 0.6645, 0.9226], ["O", 0.8434, 0.689, 0.959], ["Tm", 0.2589, 0.7099, 0.7494], ["Al", 0.4825, 0.5243, 0.7333], ["Tm", 0.4733, 0.7642, 0.6882], ["Tm", 0.689, 0.7239, 0.929], ["Al", 0.9373, 0.6382, 0.7206]]}, "definitions": "The barrier for holes is the channel's valence edge less the insulator's, and that for electrons is the insulator's conduction edge less the channel's. By our own rule, the glass's valence edge passes over one filled level for every 20 anions, which in oxides usually puts it 0.2 to 0.7 eV under the highest, and with nitrogen can put it further. Its conduction edge passes over up to as many empty levels that are spread over fewer than ten atoms.", "run_times": ["r²SCAN and HSE06 on the channel's crystal in our DFT code (4 atoms): 11 s on 16 vCPUs (Intel Xeon).", "melt, quench and vibrations of the glass with PET-MAD, 6 runs (105 atoms): 1,740 to 2,199 s each on 4 vCPUs (AMD EPYC).", "r²SCAN relaxation of the glass in our DFT code, 6 runs (105 atoms): 150 to 764 s each on 16 vCPUs (Intel Xeon).", "levels of the glass in our DFT code, once with HSE06 and twice with dielectric-dependent PBE0, 6 runs (105 atoms): 295 to 700 s each on 16 vCPUs (Intel Xeon).", "melt and quench of the insulator on the channel with PET-MAD, 10 runs (287 atoms): 1,107 to 1,743 s each on 16 vCPUs (AMD EPYC, Intel Xeon).", "r²SCAN relaxation of the stack in our DFT code, 10 runs (377 atoms): 542 to 1,659 s each on 16 vCPUs (Intel Xeon)."]}